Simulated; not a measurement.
{"formula": "SrNi6Zn6", "space_group": "Immm", "property": "electric field gradients and quadrupole couplings", "method": {"name": "r²SCAN", "program": "our DFT code", "known_error": "In our tests on 74 crystals, 83 quadrupole couplings of various elements lay typically 10% from the measured ones, and within 25% four times in five, though small ones can be far off."}, "notes": ["The gradients are for atoms at rest. Vzz is the tensor's principal value of largest size. A coupling is the size of eQVzz/h, for the isotope's tabulated quadrupole moment Q (Stone, IAEA, INDC(NDS)-0833, 2021). A site's number counts its element's sites in the structure's order."], "caution": "Some of these results are doubtful; see the notes after them.", "values": {"sites": {"Sr": {"Vzz_1e21_V_per_m2": 1.28, "asymmetry": 0.78, "isotope": "87Sr", "quadrupole_coupling_size_MHz": 9.45, "highest_NQR_line_MHz": 1.49}, "Ni1": {"Vzz_1e21_V_per_m2": -3.93, "asymmetry": 0.08, "isotope": "61Ni", "quadrupole_coupling_size_MHz": 15.4, "highest_NQR_line_MHz": 7.7}, "Ni2": {"Vzz_1e21_V_per_m2": -4.01, "asymmetry": 0.41, "isotope": "61Ni", "quadrupole_coupling_size_MHz": 15.7, "highest_NQR_line_MHz": 8.06}, "Zn1": {"Vzz_1e21_V_per_m2": 6.39, "asymmetry": 0.29, "Vzz_axis": "along b (along its bonds to Sr and Zn)", "isotope": "67Zn", "quadrupole_coupling_size_MHz": 18.9, "highest_NQR_line_MHz": 5.57}, "Zn2": {"Vzz_1e21_V_per_m2": -6.94, "asymmetry": 0.09, "Vzz_axis": "along b", "isotope": "67Zn", "quadrupole_coupling_size_MHz": 20.5, "highest_NQR_line_MHz": 6.13}, "Zn3": {"Vzz_1e21_V_per_m2": -8.5, "asymmetry": 0.2, "Vzz_axis": "along b", "isotope": "67Zn", "quadrupole_coupling_size_MHz": 25.1, "highest_NQR_line_MHz": 7.46}}}, "structure": {"cell": {"a": 4.933, "b": 8.316, "c": 8.599}, "sites": [["Sr", "2a", 0, 0, 0], ["Ni", "4h", 0, 0.2593, 0.5], ["Ni", "8k", 0.25, 0.25, 0.25], ["Zn", "4g", 0, 0.3447, 0], ["Zn", "4i", 0, 0, 0.3523], ["Zn", "4j", 0.5, 0, 0.2107]], "relaxed_in": "r²SCAN", "starting_structure": "a calculated one from the Alexandria database"}, "ground_state": {"method": "r²SCAN", "program": "our DFT code", "energy_above_hull_meV_per_atom": 66, "magnetic_order": "none"}, "notes_on_the_results": {"notes": ["The gradient at Ni1 and Ni2 is less sure than the known error says. In our repeats of gradients over 0.3 × 10²¹ V/m² that passed our other checks, our DFT code's and VASP's sizes differed by over a quarter at 17 of 48 sites of Ni and 12 of 44 of Ir, against 4% of all others.", "At Sr, Ni1 and Ni2, a coarser mesh of k-points may change the gradient by up to a quarter, or by 0.04 × 10²¹ V/m² where it is small."]}, "run_times": {"this_property": ["Our DFT code, r²SCAN single point with electric field gradients, 2 runs (13 atoms): 20 s (500 k-points) and 29 s (1,215 k-points) on 16 vCPUs (Intel Xeon)."]}}